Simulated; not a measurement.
{"formula": "Cd7ZnTe8", "space_group": "F-43m", "property": "core-level shift in X-ray photoemission", "of": {"line": "Te 3d", "reference": "NiTe₂, in space group 164"}, "method": {"name": "r²SCAN without spin–orbit coupling, with a core electron taken out of one atom in a supercell of 64 atoms, and the valence electrons relaxed (ΔSCF). Our own script subtracts the reference crystal's result", "program": "VASP 6.6.1, with our DFT code and pydefect 0.10.1 for a charged supercell's images", "known_error": "In our tests on 31 lines of mostly covalent crystals with a gap and no oxygen or halogen, it missed the measured shifts by 0.3 eV on average, usually too high, and by about 0.9 in diamond, AlN and ZnS, while in ionic oxides most shifts were about 1 eV too high."}, "notes": ["The hole leaves the supercell charged. The screening part includes a correction of +0.21 eV for its periodic images, with the electrons' permittivity of 7.6 that our DFT code gives in r²SCAN.", "Counted from the valence band's top, as the known error's measurements of such crystals are too, a shift tells as much of that top as of the atom's charge. Counted from the Fermi level, as most spectra are, the line would lie higher by up to that top's real distance from the conduction band. The top is r²SCAN's, whose error differs between kinds of state, so a small shift between two crystals with unlike tops may be the functional's.", "If the valence band's top is mainly of the p states of Te, spin–orbit coupling would raise it, and the shift with it, by tenths of an eV.", "The sites of Te are numbered as the structure lists them, and a value without a site is the mean over its atoms.", "A positive shift is a higher binding energy than the reference's. The initial-state part is from the level's depth in the ground state, and the screening part is positive where the hole is screened less well than in the reference. Satellites, vibrations and surfaces are left out.", "The level's depth is from the crystal's own cell, and the screening part from two runs of the supercell with the same settings, with the hole and without. There the hole's atom is a species of its own, and the others may have softer PAW files.", "The reference was calculated at its measured structure.", "The remaining notes are on the crystal's structure and ground state.", "Without spin–orbit coupling, a narrow gap in r²SCAN+rVV10 of a compound of Sb, Te, Hg or Tl can be too wide as well as too narrow.", "With spin–orbit coupling a gap in r²SCAN+rVV10 is usually too narrow, so it needn't be nearer the real one than the gap without."], "caution": "The crystal's structure or ground state is in some doubt; see the notes after the results.", "values": {"binding_energy_from_the_valence_band_top_eV": 572.06, "binding_energy_shift_eV": -0.56, "initial_state_part_eV": -1.48, "screening_part_eV": 0.92, "binding_energy_from_the_valence_band_top_by_site_eV": {"Te1": 572.13, "Te2": 571.99}, "binding_energy_shift_by_site_eV": {"Te1": -0.49, "Te2": -0.63}, "initial_state_part_by_site_eV": {"Te1": -1.41, "Te2": -1.56}, "screening_part_by_site_eV": {"Te1": 0.92, "Te2": 0.93}, "counted_from": "the valence band's top", "reference_counted_from": "the Fermi level"}, "structure": {"cell": {"a": 12.924}, "sites": [["Cd", "4a", 0, 0, 0], ["Cd", "24g", 0.0015, 0.25, 0.25], ["Zn", "4b", 0.5, 0.5, 0.5], ["Te", "16e", 0.3804, 0.3804, 0.3804], ["Te", "16e", 0.8749, 0.8749, 0.8749]], "relaxed_in": "r²SCAN+rVV10", "starting_structure": "an ordered model of a disordered alloy, made by putting other elements into a structure from the Materials Project or the Crystallography Open Database and relaxing it with the learned potential PET-OMat"}, "ground_state": {"method": "r²SCAN+rVV10", "program": "our DFT code", "energy_above_hull_meV_per_atom": 7, "magnetic_order": "none"}, "notes_on_the_results": {"notes": ["The remaining notes are on the crystal's structure and ground state.", "The ground state's band edges weren't searched for again with spin–orbit coupling, so its gap with that may be too wide."]}, "run_times": {"this_property": ["Our DFT code, r²SCAN DFPT permittivity and Born charges with their ground state (16 atoms, 4×4×4 k-mesh, 6×6×6 k-mesh for the density and further k-points of its own for the field's response): 65 s on 16 vCPUs (AMD EPYC).", "pydefect, image-charge correction: 2 s on 4 vCPUs (AMD EPYC).", "Its runs, timed or not, include those on its reference."]}}